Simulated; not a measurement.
{"formula": "EuPdSn", "space_group": "Pnma", "property": "relaxed structure and formation energy", "method": {"name": "r²SCAN", "program": "dft", "known_error": "On alloys and other crystals with few anions or none in our tests, it missed measured formation enthalpies by 0.05 eV per atom and volumes by 1.5% on average. Its competing phases and elements may have used any of our builds. Put on one zero, their energies agreed within 0.13 meV per atom in nine of ten, but about one magnetic run in fifty ended in another state."}, "notes": ["A learned potential took the relaxation's first steps, and DFT finished it. No distortion of lower symmetry was looked for, except any that an order of spins or orbitals brings, so the crystal may be unstable against one.", "The values with spin–orbit coupling rest on a further run, with no atom moved and the spins started along c. All the others leave it out.", "The hull is built from a list of measured and predicted phases of these elements, in the same method. Most of those were relaxed by a learned potential and then loosely by DFT, which in a few left the potential's cell as it was.", "In our tests the cohesive energies of 22 transition metals missed by 0.4 eV per atom on average, and a compound carries its elements' errors in proportion.", "The states at the Fermi level are averaged over about 0.1 eV.", "So a metal's formation energy can be about 0.1 eV too high for each Sn atom, as our fit to measured intermetallics also finds, with a wide scatter. That changes its energy above the hull only where elemental Sn is a competing phase.", "r²SCAN can choose the wrong magnetic order in a metal."], "caution": "Some of these results are doubtful; see the notes after them.", "values": {"formation_energy_eV_per_atom": -0.857, "energy_above_hull_meV_per_atom": 0, "cohesive_energy_eV_per_atom": 4.04, "band_gap_eV": 0.0, "states_at_fermi_level_per_eV_per_atom": 0.66, "unenhanced_sommerfeld_coefficient_mJ_per_K2_per_mol_of_atoms": 1.55, "density_g_per_cm3": 8.81, "volume_Å3_per_atom": 23.68, "magnetic_order": "antiferromagnetic", "kind_of_order_is_decided_in_this_method": true, "net_moment_μB_per_formula_unit": 0.0, "formation_energy_with_spin_orbit_eV_per_atom": -0.861, "band_gap_with_spin_orbit_eV": 0.0, "states_at_fermi_level_with_spin_orbit_per_eV_per_atom": 1.0, "dimensions_of_bonding": 3, "is_polar": false, "nearest_neighbours_Å": {"Pd–Sn": 2.74, "Eu–Pd": 3.09}, "neighbours": {"Eu": "6 Pd at 3.09 to 3.68 Å, 6 Sn at 3.30 to 3.43 Å and 4 Eu (2 at 3.83 and 2 at 3.90 Å)", "Pd": "4 Sn (1 at 2.74, 2 at 2.77 and 1 at 2.81 Å) and 6 Eu at 3.09 to 3.68 Å", "Sn": "4 Pd (1 at 2.74, 2 at 2.77 and 1 at 2.81 Å) and 6 Eu at 3.30 to 3.43 Å"}, "shortest_distances_of_other_pairs_Å": {"Sn–Sn": 3.71}, "lowest_mixture_of_other_formulas": [{"formula": "Eu3Pd2Sn2", "space_group": "Pbcm", "share_of_atoms": 0.583, "formation_energy_eV_per_atom": -0.848, "structure_is_from": "the Materials Project"}, {"formula": "EuPd2Sn2", "space_group": "P4/nmm", "share_of_atoms": 0.417, "formation_energy_eV_per_atom": -0.76, "structure_is_from": "the Materials Project"}], "energy_above_that_mixture_meV_per_atom": -45}, "structure": {"cell": {"a": 7.544, "b": 4.735, "c": 7.957}, "sites": [["Eu", "4c", 0.0214, 0.25, 0.188], ["Pd", "4c", 0.2976, 0.25, 0.9017], ["Sn", "4c", 0.17, 0.25, 0.5787]], "relaxed_in": "r²SCAN", "before_relaxation": {"source": "a calculated one from the Materials Project", "space_group": "Pnma", "cell": {"a": 7.569, "b": 4.754, "c": 7.942}, "sites": [["Eu", "4c", 0.0213, 0.25, 0.1883], ["Pd", "4c", 0.2991, 0.25, 0.9021], ["Sn", "4c", 0.1701, 0.25, 0.5794]]}}, "measured": ["The measured magnetic order is antiferromagnetic, in a planar helix, by neutron scattering, at low temperature (quoted by Čurlík et al., Journal of Physics: Condensed Matter, 2018).", "The measured Néel temperature is 15.5 K, by neutron diffraction (quoted by Čurlík et al., arXiv:2101.05854, 2021).", "A real order can be non-collinear, or repeat over a longer distance than any of the few arrangements that are calculated."], "notes_on_the_results": {"notes": ["The formation energy is relative to distorted bcc Eu (antiferromagnetic in r²SCAN), fcc Pd (ferromagnetic in r²SCAN, unlike the real metal; the moments lower that metal by about 10 meV per Pd atom) and grey Sn.", "Learned potentials relaxed some other structures of this formula and put them higher, and DFT didn't calculate them, so one may still be lower. The nearest are in space groups P-62m and P2_1/c, and are estimated to lie about 20 and 65 meV per atom higher.", "The relaxed crystal is itself among the listed phases, one from the Materials Project, and the Materials Project or the COD lists a sample in its space group.", "Spin–orbit coupling's change in the states at the Fermi level is so large that it may come from a sharp peak in the density of states, and is then unreliable."]}, "run_times": {"relaxation_and_ground_state": ["r²SCAN single point (12 atoms, 45 k-points, spin-polarised): 21 s on 4 vCPUs (AMD EPYC).", "r²SCAN single point, 13 runs (spin-polarised): from 9 s (12 atoms, 160 k-points, light settings) to 73 s (24 atoms, 96 k-points, light settings) on 16 vCPUs (AMD EPYC), summing to 7.4 min.", "r²SCAN relaxation (12 atoms, 144 k-points, spin-polarised, 5 steps): 33 s on 16 vCPUs (AMD EPYC).", "r²SCAN single point with band energies (24 atoms, 160 k-points, bands at 133 k-points, spin-polarised): 2.6 min on 16 vCPUs (AMD EPYC).", "r²SCAN single point with density of states (24 atoms, 36 k-points, 288-point k-mesh for the density of states, spin-polarised): 57 s on 16 vCPUs (AMD EPYC).", "r²SCAN+SOC single point with density of states (24 atoms, 36 k-points, 288-point k-mesh for the density of states): 45 min on 16 vCPUs (AMD EPYC).", "Together these used 15 vCPU-hours."]}}